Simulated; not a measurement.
{"formula": "Cs2NaGaF6", "space_group": "R-3m", "property": "Seebeck coefficient against doping and temperature", "of": {"carriers": "electrons"}, "method": {"name": "Boltzmann equation at a constant relaxation time, on HSE06's bands with spin–orbit coupling", "program": "The DFT code and BoltzTraP2 26.3.1", "known_error": "In our only tests with gaps over 1 eV in r²SCAN, on three oxides and TiCoSb, whose gaps reach 2.2 eV, it fell short of all 14 measured coefficients, typically by a third. Our tests had bands that were fitted to HSE06's levels at fewer k-points. Our checks add no k-points between the lines that a note describes, so a value can occasionally be off by several times what they show, above all where many bands cross near an edge, as in a supercell."}, "notes": ["Each mass is that of one parabolic band with as many electrons and the same conductivity or Seebeck coefficient.", "The values without an axis are for grains of all orientations side by side.", "While one sign of carrier conducts, the coefficient depends on how the relaxation time changes with energy, and not on its length. The second set of values has scattering in proportion to the density of states, which in doped crystals missed measurements by more, nearly always falling short, and sometimes had the wrong sign.", "The highest power factor is sought among the dopings of 10¹⁷ to 10²¹ per cm³ that give the coefficient the carriers' own sign, and leave the Fermi level within 0.5 eV of the gap.", "Doping only moves the Fermi level in the static crystal's bands, which is crude at 10²¹ per cm³. Phonon drag and polarons are left out, and whether the crystal can be so doped or so heated isn't calculated.", "The remaining notes are on the crystal's structure and ground state.", "The gap of a halide in r²SCAN is typically 25 to 35% too narrow, by our tests."], "caution": "Some of these results are doubtful; see the notes after them.", "structure": {"cell": {"a": 6.227, "c": 30.17}, "sites": [["Cs", "6c", 0, 0, 0.1278], ["Cs", "6c", 0, 0, 0.2818], ["Na", "6c", 0, 0, 0.403], ["Ga", "3a", 0, 0, 0], ["Ga", "3b", 0, 0, 0.5], ["F", "18h", 0.1411, 0.8589, 0.4621], ["F", "18h", 0.1458, 0.8542, 0.036]], "relaxed_in": "r²SCAN", "starting_structure": "a calculated one from the Materials Project"}, "values": {"net_doping_per_cm3": [1e+18, 1e+19, 1e+20, 1e+21], "seebeck_coefficient_microvolt_per_K": {"300 K": [-399, -208, -66, null], "600 K": [-489, -293, -120, null], "900 K": [-541, -344, -161, null]}, "seebeck_coefficient_with_scattering_by_density_of_states_microvolt_per_K": {"300 K": [-354, -168, -42, null], "600 K": [-442, -248, -84, null], "900 K": [-493, -296, -118, null]}, "seebeck_coefficient_by_axis_microvolt_per_K": {"a": {"300 K": [-399, -208, -66, null], "600 K": [-489, -294, -121, null], "900 K": [-543, -346, -163, null]}, "c": {"300 K": [-398, -208, -65, null], "600 K": [-488, -292, -119, null], "900 K": [-538, -341, -156, null]}}, "conductivity_over_relaxation_time_1e18_per_ohm_m_s": {"300 K": [0.058, 0.58, 5.5, null], "600 K": [0.056, 0.56, 5.5, null], "900 K": [0.055, 0.55, 5.3, null]}, "conductivity_over_relaxation_time_by_axis_1e18_per_ohm_m_s": {"a": {"300 K": [0.058, 0.57, 5.5, null], "600 K": [0.056, 0.56, 5.4, null], "900 K": [0.055, 0.55, 5.3, null]}, "c": {"300 K": [0.059, 0.58, 5.6, null], "600 K": [0.057, 0.57, 5.5, null], "900 K": [0.055, 0.55, 5.3, null]}}, "fermi_level_above_the_conduction_band_bottom_eV": {"300 K": [-0.05, 0.02, 0.16, null], "600 K": [-0.16, -0.04, 0.14, null], "900 K": [-0.29, -0.11, 0.12, null]}, "conductivity_mass_in_electron_masses": {"300 K": [0.49, 0.49, 0.51, null], "600 K": [0.5, 0.5, 0.52, null], "900 K": [0.51, 0.51, 0.53, null]}, "seebeck_mass_in_electron_masses": {"300 K": [0.48, 0.48, 0.48, null], "600 K": [0.48, 0.48, 0.49, null], "900 K": [0.48, 0.48, 0.49, null]}, "highest_power_factor_over_relaxation_time_1e10_W_per_m_K2_s": {"300 K": 2.9, "600 K": 7.9, "900 K": 14}, "doping_at_that_power_factor_per_cm3": {"300 K": 3e+19, "600 K": 8e+19, "900 K": 1e+20}, "seebeck_coefficient_at_that_power_factor_microvolt_per_K": {"300 K": -134, "600 K": -135, "900 K": -142}, "gap_of_these_bands_eV": 8.6}, "ground_state": {"method": "r²SCAN", "program": "dft", "energy_above_hull_meV_per_atom": 0, "magnetic_order": "none"}, "notes_on_the_results": {"notes": ["HSE06's levels were calculated at every k-point. A rough fit to them, from r²SCAN's bands, served only to choose the first of those k-points.", "The bands have a gap of 8.60 eV, against a gap of 7.30 eV in r²SCAN with spin–orbit coupling.", "Within 0.3 eV of their bottom, the conduction bands have minima at Γ (one valley).", "The sums count the calculated bands' states within 1.2 eV of the band edges, with BoltzTraP2's limit on the Fermi function's argument (fd._FD_XMAX) set to 60. For the second set, our script finds the mean squared velocity at each energy in bins of 0.005 meV, on up to eight randomly shifted k-meshes.", "BoltzTraP2 interpolated the bands from 146 k-points that symmetry leaves distinct, and misses further points near the edges by about 1 meV. The crystal's lattice planes lie up to 10.1 Å apart, so each k-point near a band edge was put on a line of 12 across the zone, at right angles to those planes. As a check, the sums were repeated with lines of half as many, and with a Fourier series that is smoother from one line to the next, each time with other random shifts. That changes the given tables of Seebeck coefficients and conductivities by 1% or less, with a coefficient's size taken as at least 86 μV/K and at most 500.", "A null Seebeck coefficient at one doping is where the Fermi level would lie over 0.5 eV beyond the gap, which wasn't calculated."]}, "run_times": {"this_property": ["r²SCAN+SOC single point with band energies, 4 runs (20 atoms, 32 k-points): from 11 s (bands at 4 k-points) to 32 s (bands at 50 k-points) on 16 vCPUs (AMD EPYC), summing to 87 s.", "Gaussian-process model of a hybrid's correction to the bands, 4 runs: 1 to 3 s each on 4 vCPUs (Intel Xeon), summing to 7 s.", "HSE06+SOC single point with band energies, 4 runs (20 atoms, 16 k-points, light settings): from 93 s (bands at 9 k-points) to 1.8 min (bands at 12 k-points) on 32 vCPUs (AMD EPYC), summing to 6.8 min.", "HSE06+SOC single point with band energies, 4 runs (20 atoms, 16 k-points, light settings): from 5.5 min (bands at 43 k-points) to 14 min (bands at 44 k-points) on 32 vCPUs (Intel Xeon), summing to 38 min.", "BoltzTraP2, band interpolation and Boltzmann transport, 3 runs (20 atoms, 29 bands): from 90 s (146 irreducible k-points) to 1.7 min (106 irreducible k-points) on 4 vCPUs (Intel Xeon), summing to 4.8 min.", "BoltzTraP2, band interpolation and search for valleys (20 atoms, 29 bands, 60 irreducible k-points): 7 s on 4 vCPUs (Intel Xeon).", "Together these used 25 vCPU-hours."]}}